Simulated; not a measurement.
{"formula": "V2Se9", "space_group": "C2/c", "property": "vacancy", "of": {"defect": "V vacancy", "charge": 0}, "method": {"name": "r²SCAN+rVV10 supercell, relaxed in a fixed cell", "program": "dft", "known_error": "In 25 pure metals the vacancy's energy was 0.3 eV from the measured one on average and up to 1.1 eV off, and five vacancies other than O's in compounds with a gap were 0.2 to 1.1 eV too low; no alloy or metallic compound was checked, and of magnetic compounds only two oxides, whose O vacancies were 0.3 and 0.9 eV too high."}, "notes": ["It is in an antiferromagnetic supercell of 88 atoms that repeats every 12.9 Å.", "In the compound the chemical potential of V is at most its element's, and wherever it is lower, the vacancy costs less by as much.", "Only the neutral defect was calculated, though in a crystal with a gap a charged one may cost less.", "The remaining notes are on the crystal's structure and ground state.", "Without a U, the gap in r²SCAN+rVV10 of a compound with moments on an open d shell can be several times too narrow.", "r²SCAN+rVV10 can choose the wrong magnetic order, or give one to a crystal that really has none."], "structure": {"cell": {"a": 10.705, "b": 12.462, "c": 8.146, "beta": 94.73}, "sites": [["V", "8f", 0.1261, 0.2328, 0.4117], ["Se", "4e", 0, 0.0852, 0.25], ["Se", "8f", 0.0599, 0.1512, 0.9609], ["Se", "8f", 0.1011, 0.3109, 0.1093], ["Se", "8f", 0.1658, 0.341, 0.676], ["Se", "8f", 0.2396, 0.4139, 0.4441]], "relaxed_in": "r²SCAN+rVV10", "starting_structure": "a calculated one from the Materials Project"}, "values": {"formation_energy_with_its_atom_put_in_its_element_eV": 4.42, "the_same_with_no_atom_moved_eV": 5.14, "element_as": "bcc V (space group Im-3m)", "change_of_net_moment_muB": 1.0}, "ground_state": {"method": "r²SCAN+rVV10", "program": "dft", "energy_above_hull_meV_per_atom": 0, "magnetic_order": "antiferromagnetic"}, "notes_on_the_results": {"notes": ["Relaxing moves the nearest atoms: 8 Se by between 0.45 Å inwards and 0.25 Å outwards; 1 V by 0.03 Å outwards. The distances that shorten by 0.4 Å or more, to under 3.6 Å, are 2 Se–Se from 3.49 to 2.89 Å.", "The crystal's gap in r²SCAN+rVV10 is 0.89 eV, and the vacancy leaves 4.0 empty states in it, about 0.6 eV above the valence band.", "A learned potential (PET-OMat) gave DFT its first guess. It also pushed the atoms around this vacancy to look for other minima, and the lowest that it reached in that way led DFT to the form that counts. Such a search can miss a still lower one. From the undistorted crystal, DFT reached the same energy. Six further starting structures for DFT had a new bond or two between the vacancy's anions. Those gave no clearly lower form. Also relaxed: the same site from a starting structure with bonded anions, 0.05 eV higher (its largest move is Se's 0.78 Å and its shortest new contact is Se–Se at 2.96 Å); the same site from its first guess, 0.09 eV higher (its largest move is Se's 0.65 Å and its shortest new contact is Se–Se at 2.92 Å); the same site from a starting structure with bonded anions, 0.16 eV higher (its largest move is Se's 0.56 Å and its shortest new contact is Se–Se at 2.89 Å); the same site from a starting structure with bonded anions, 0.72 eV higher."]}, "run_times": {"this_property": ["The learned potential PET-OMat, relaxations of a supercell with a vacancy (87 atoms, 1 defect position): 66 s on 16 vCPUs (AMD EPYC).", "r²SCAN+rVV10 relaxation in a fixed cell, 10 runs (6 k-points, spin-polarised): from 3.8 min (88 atoms, 6 steps) to 15 min (87 atoms, 19 steps) on 16 vCPUs (AMD EPYC), summing to 98 min.", "r²SCAN+rVV10 single point, 7 runs (spin-polarised): from 27 s (44 atoms, 12 k-points) to 7.1 min (87 atoms, 3×3×3 k-mesh) on 16 vCPUs (AMD EPYC), summing to 31 min.", "Together these used 35 vCPU-hours.", "Its runs, timed or not, include those on the perfect crystal, but not any shared ones behind its element's energy."]}}